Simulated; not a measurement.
{"formula": "La2O3", "space_group": "P-3m1", "property": "phonon-limited carrier mobility", "of": {"carriers": "holes"}, "method": {"name": "Iterated Boltzmann equation with all phonons and electron–phonon matrix elements in PBEsol at the structure given, dipoles and quadrupoles included, on bands that our own script fitted to HSE06's, with spin–orbit coupling in the bands but not in the permittivities", "program": "ABINIT 10.8.3, and our DFT code for HSE06's bands"}, "notes": ["The conductivity mass is the harmonic mean over three axes.", "Values without an axis are means over directions.", "The remaining notes are on the crystal's structure and ground state.", "The gap in r²SCAN is typically 20 to 30% too narrow, by our tests."], "caution": "Some of these results are doubtful; see the notes after them.", "structure": {"cell": {"a": 3.935, "c": 6.126}, "sites": [["La", "2d", "1/3", "2/3", 0.2461], ["O", "1a", 0, 0, 0], ["O", "2d", "1/3", "2/3", 0.6461]], "relaxed_in": "r²SCAN", "starting_structure": "a calculated one from the Materials Project"}, "values": {"drift_mobility_300K_cm2_per_V_s": 3.3, "drift_mobility_by_axis_300K_cm2_per_V_s": {"a": 1.7, "c": 6.4}, "weighted_mobility_300K_cm2_per_V_s": 91, "diffusion_coefficient_300K_cm2_per_s": 0.085, "momentum_relaxation_time_300K_fs": 4.6, "acoustic_branches_share_of_resistance_to_nearest_5_percent": null, "conductivity_mass_300K_in_electron_masses": 2.5, "conductivity_mass_by_axis_300K_in_electron_masses": {"a": 4.7, "c": 1.3}, "density_of_states_mass_of_all_valleys_300K_in_electron_masses": 9.1, "effective_density_of_states_300K_1e19_per_cm3": 69, "modelled_seebeck_coefficient_at_1e18_per_cm3_300K_microvolt_per_K": 730, "modelled_highest_power_factor_300K_microwatt_per_cm_K2": 9.6, "electronic_permittivity": 4.2, "static_permittivity": 28.4, "highest_phonon_energy_meV": 70}, "measured": ["The measured static permittivity is about 27, by electrical measurements, on a film (Scarel et al., Applied Physics Letters, 2007).", "A static permittivity can change greatly with temperature where a phonon is soft."], "ground_state": {"method": "r²SCAN", "program": "our DFT code", "energy_above_hull_meV_per_atom": 0, "magnetic_order": "none"}, "notes_on_the_results": {"notes": ["Along at least one direction, the mobility isn't converged.", "At their thermal speed the carriers would travel less than 0.5 nm between collisions, so transport in bands, which the calculation assumes, doesn't hold.", "Of the holes, 42% lie in three valleys at L and 56% in six valleys near k = (0.25, 0.25, 0.5) in the cell's reciprocal vectors (6 meV further from the gap). HSE06 can misplace one valley against another by 0.1 eV, which could change the mobility severalfold. The valleys' places and number are PBEsol's.", "The acoustic phonons (the three lowest branches) cause about 10% of the resistance, as found by a run with them alone.", "The permittivities are PBEsol's, with its gap widened by 1.64 eV, as much as HSE06 widens it between PBEsol's edges. 1/ε∞ − 1/ε₀, together with the polar phonons' energy, sets how strongly those of long wavelength scatter. At shorter wavelengths the scattering keeps more of PBEsol's own screening.", "The Seebeck coefficient and the power factor are from a model with these carriers alone, in which the conductivity is a power of the energy, fitted to the Boltzmann equation's solution. The power factor is the highest within the doping that the model covers, at about 7 × 10²⁰ per cm³. The model leaves out scattering by dopants, screening by their carriers, and phonon drag. In our tests on 19 samples of seven crystals, within the doping that it covers, it gave 0.3 to 1.4 times the measured Seebeck coefficients, and typically 0.8 times. It gave 1.2 to 6 times four measured power factors. Whether a crystal with so wide a gap can be doped that far isn't calculated. With a third as many wavevectors the power factor is 15% lower.", "With PBEsol's own bands (conductivity mass 2.6 mₑ) and electronic permittivity (4.8), the mobility would be about the same. With a third as many wavevectors for the carriers, the mobility is 10% lower, so a finer mesh would probably raise it further. That is for the mean. The coarser mesh gives 0.93 in the basal plane and 7 along c, so the mobility isn't converged in the basal plane. That coarser mesh, or one like it, gave the acoustic phonons' share and the values on PBEsol's own bands, which may be far off, so the share isn't among the values.", "The holes are scattered so strongly that they may be trapped as polarons and hop. Their mobility would then be far lower than this.", "So large a static permittivity rests on soft harmonic phonons, in a functional that didn't relax the structure, and may be far off. Seven such crystals got 0.5 to 4.7 times their measured values, and typically 1.2 times."], "on_the_method": {"known_error": "It leaves out defects, dopants, polarons and two-phonon scattering, and our tests, in which ten mobilities came out 0.7 to 3.2 times those measured, had no carriers as slow as these."}}, "run_times": {"this_property": ["ABINIT, PBEsol search for band valleys with its ground state (5 atoms, bands with spin–orbit coupling): 23 min on 32 vCPUs (Intel Xeon).", "ABINIT, PBEsol DFPT electron–phonon coupling with its ground state and iterative Boltzmann mobilities (5 atoms, 48-point q-mesh, k-meshes up to 14×14×20 near the band edge, bands with spin–orbit coupling): 1.8 h on 60 vCPUs (AMD EPYC)."]}}